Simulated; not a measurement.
{"formula": "CrWN2", "space_group": "Amm2", "property": "band gap", "method": {"name": "HSE06, without phonons or spin–orbit coupling", "program": "dft", "known_error": "In our tests on 44 magnetic insulators of 3d metals, HSE06 missed the measured gap, mostly an edge of absorption, by 0.7 eV on average, and was usually too wide."}, "notes": ["Whether the gap is direct is judged in the zone of the magnetic cell, which is twice as large as the crystal's primitive cell and folds its bands.", "HSE06 can open a false gap in a magnetic chalcogenide, pnictide or intermetallic compound of V, Cr, Fe, Co or Ni that is really a metal, or make a real gap far too wide: in one of our tests three times the measured one.", "HSE06 with spin–orbit coupling isn't set up here for magnets.", "Spin–orbit coupling, which is left out, may change this gap.", "The remaining notes are on the crystal's structure and ground state.", "r²SCAN can give a metal moments that are too large, or that the real one lacks, and can choose the wrong order."], "caution": "The crystal's structure or ground state is in some doubt; see the notes after the results.", "values": {"band_gap_eV": 0.06, "gap_type": "direct", "least_direct_gap_eV": 0.06, "band_gap_with_spin_orbit_eV": null}, "structure": {"cell": {"a": 5.594, "b": 2.855, "c": 5.096}, "sites": [["Cr", "2a", 0, 0, 0], ["W", "2b", 0.5, 0, 0.1444], ["N", "4c", 0.2707, 0, 0.4738]], "relaxed_in": "r²SCAN", "starting_structure": "a calculated one from the Materials Project"}, "ground_state": {"method": "r²SCAN", "program": "dft", "energy_above_hull_meV_per_atom": 46, "band_gap_eV": 0.0, "band_gap_with_spin_orbit_eV": 0.0, "magnetic_order": "antiferromagnetic"}, "notes_on_the_results": {"notes": ["The remaining notes are on the crystal's structure and ground state.", "The crystal's relaxation began in space group R3m with 4 atoms in the primitive cell, and didn't keep that symmetry.", "The ground state's bands, in r²SCAN, touch or overlap only slightly, and that functional can close a real gap."]}, "run_times": {"this_property": ["HSE06 single point with band energies, 3 runs (8 atoms, 250 k-points, spin-polarised): from 24 s (bands at 9 k-points) to 35 s (bands at 8 k-points) on 16 vCPUs (AMD EPYC), summing to 90 s.", "PBEsol+U single point, 2 runs (8 atoms, 45 k-points, spin-polarised): 6 s each on 4 vCPUs (AMD EPYC).", "PBEsol+U search for the lowest filling of the orbitals (8 atoms, 45 k-points, spin-polarised, light settings): 7 s on 4 vCPUs (AMD EPYC).", "HSE06 single point with band energies (8 atoms, 250 k-points, bands at 9 k-points, spin-polarised): 4.3 min on 16 vCPUs (AMD EPYC).", "Together these used 94 vCPU-minutes."]}}